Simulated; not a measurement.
{"formula": "Be2TeS", "space_group": "I-42d", "property": "point defect", "of": {"defect": "Cl on S's site"}, "method": {"name": "r²SCAN supercell at one k-point, searched from several starting structures in PBEsol, corrected for its size, and set against HSE06's band edges", "program": "VASP 6.6.1, with our DFT code for the band edges and the permittivity, and pydefect 0.10.1 for the correction"}, "notes": ["Charges from +1 to −3 were calculated, in a supercell of 48 atoms whose images lie 9.8 Å apart. There, at one mean-value k-point, away from Γ, VASP relaxed 16 defect structures with PBEsol, and then, with r²SCAN, the best at each charge that the defect held. A relaxation stops, often at its first step in the second functional, once it is predicted to gain under 4 meV more in the first or 8 meV in the second, and that gain is counted. One that runs out of steps may have up to 50 meV left. The size correction (after Kumagai and Oba) uses a static permittivity of 8.0 to 8.1 by axis.", "The band edges are HSE06's, by our DFT code, 3.0 eV apart. Aligned by the mean electrostatic potential, HSE06's valence-band top lies 0.35 eV below r²SCAN's, and its conduction-band bottom 0.02 eV above r²SCAN's, whose gap is 2.62 eV with the supercell's settings. These values leave out spin–orbit coupling, which narrows the ground state's gap by 0.12 eV. Unless it is said below, a deep level stays put while those edges move, so its depth changes by that edge's shift.", "Only the nearest neighbours are listed, so longer bonds may be left out.", "The remaining notes are on the crystal's structure and ground state.", "The gap in r²SCAN is typically 20 to 30% too narrow, by our tests.", "With spin–orbit coupling a gap in r²SCAN is usually too narrow, so it needn't be nearer the real one than the gap without."], "caution": "Some of these results are doubtful; see the notes after them.", "values": {"stable_charges": null, "transition_levels": null, "formation_energy_with_fermi_level_at_valence_band_top_eV": null, "formation_energy_with_fermi_level_in_mid_gap_eV": null}, "structure": {"cell": {"a": 5.266, "c": 10.492}, "sites": [["Be", "8d", 0.2965, 0.25, 0.125], ["Te", "4a", 0, 0, 0], ["S", "4b", 0, 0, 0.5]], "relaxed_in": "r²SCAN", "starting_structure": "a calculated one from the Alexandria database"}, "ground_state": {"method": "r²SCAN", "program": "our DFT code", "energy_above_hull_meV_per_atom": 72, "magnetic_order": "none"}, "notes_on_the_results": {"notes": ["The defect's levels aren't settled, since at a charge of −3 the whole cell rearranged. Started from the same rearrangement, the perfect supercell gains nothing that matters in PBEsol, so the rearrangement is the defect's own, and reaches too far for this cell.", "The study goes on without counting those runs of the defect, so none of the numbers below is settled. That leaves no calculated state at a charge of −3, though one there may be stable. It may lie far lower, so any formation energy below may be far too high, and any charge beyond those that were calculated is a guess. As the Fermi level rises through the gap, the defect's charge goes from +1 to −1. (+1/−1) lies 2.64 eV above the valence-band top and 0.35 eV below the conduction-band bottom. It takes more than one electron at once (negative U), and there the charge 0 lies 0.22 eV higher. A missing state could only deepen the donor level.", "At a charge of +1, it has 4 Be at 2.33 to 2.38 Å, where S had 4 Be at 2.15 Å. At a charge of −1, it has 3 Be at 2.17 to 2.34 Å, where S had 4 Be at 2.15 Å (of which 1 Be is now 3.54 Å away), and one Be atom has moved 1.2 Å away from the defect's site.", "Formation energy, not settled: 1.09 eV with the Fermi level in mid-gap (−0.41 eV at the valence-band top and 1.87 eV at the conduction-band bottom), under the conditions of growth that favour the defect most, with chemical potentials, counted from the elements at 0 K, of −2.48 eV for Cl and −2.44 eV for S, in equilibrium with elemental Be, solid BeS from the Materials Project and solid BeCl₂ from the Materials Project. Where the energy is below zero, the defect would form until it had moved the Fermi level. These energies put the crystal 72 meV per atom above its competing phases of other formulas, so it is taken as level with them, which narrows the chemical potentials' range or fixes them.", "At a charge of −1 the defect can capture a hole from the valence-band top, which frees 2.42 eV. Its luminescence isn't settled, since its levels aren't, so these numbers are only for information. The atoms then move, by 3.0 amu^½ Å in mass-weighted distance, and give 0.80 eV to phonons, so the emission peaks at 1.61 eV. Of that relaxation, 0.05 eV is the correction for the cell's size, mostly for the ions' polarisation beyond it. The motion and its forces are only those within the cell. By the forces that set off that motion, the phonons' mean energy is 49 meV, and so the Huang–Rhys factor is 16. That makes the band 0.47 eV wide at half its height in the cold, and 0.54 eV at 300 K. The two states' parabolas cross 0.81 eV up, which is the classical barrier to capture without light. Any error in HSE06's gap passes into these energies. This capture is at the level (0/−1), 2.42 eV above the valence-band top and 0.58 eV below the conduction-band bottom. That isn't among the levels above, since the state at a charge of 0 misses being stable by 0.22 eV where it comes nearest. In that state, with one unpaired electron and 41% of the atoms' spin on one Be, it has 3 Be at 2.18 to 2.31 Å, where S had 4 Be at 2.15 Å (of which 1 Be is now 3.44 Å away), and one Be atom has moved 1.1 Å away from the defect's site.", "At a charge of −3 at least one starting structure didn't settle, or rearranged the whole cell, and is left out.", "These further numbers aren't settled. A state at a charge of −3 isn't counted, since the whole cell rearranged. If it is counted, then by r²SCAN's own states, at +1, 0, −1, −2 and −3, the uncounted state at a charge of −3 misses being stable by 0.57 eV."], "on_the_method": {"known_error": "Twenty donors' levels were 0.15 eV from measured ones on average, but the seven deeper than 0.1 eV were 0.4 off and the worst 1.4; formation energies were 0.5 eV off for Schottky and Frenkel pairs, nearly all in halides, and a like calculation of neutral oxygen vacancies was 0.8 eV off."}}, "run_times": {"this_property": ["Our DFT code, HSE06 single point with band energies (8 atoms, 75 k-points, bands at 1 k-point): 39 s on 16 vCPUs (Intel Xeon).", "Our DFT code, r²SCAN single point with band energies (8 atoms, 147 k-points, bands at 4 k-points): 8 s on 4 vCPUs (Intel Xeon).", "Our DFT code, r²SCAN DFPT Γ-point phonons, permittivity and Born charges with their ground state (8 atoms, 5×5×5 k-mesh, further k-points of its own for the field's response): 18 s on 16 vCPUs (AMD EPYC).", "pydefect, finite-size charge corrections, 18 runs: 2 to 3 s each on 4 vCPUs (Intel Xeon), summing to 45 s.", "Its runs, timed or not, include those on the perfect crystal, and any on an element, but not those behind its hull of competing phases."]}}